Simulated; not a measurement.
{"formula": "V3O7", "space_group": "C2/c", "property": "surface energy and band edges", "of": {"face": "(1 0 0)", "termination": "O, with O at 0.21 Å and VO at 0.43 Å beneath it as cut"}, "method": {"name": "r²SCAN+U (U = 1 eV on V) on a slab, with HSE06 for the band edges that are marked so", "program": "dft", "known_error": "Magnets with a gap are untested, and on ten faces of other crystals ionisation energies were on average 0.8 eV too low in r²SCAN and 0.4 eV off in HSE06, and up to 1.7 and 1.1 too low. No slab in those tests had a U."}, "notes": ["Those differ slightly, which adds to the error of any difference between the runs, and can by itself fail a check.", "The slab was started in the crystal's magnetic order, and no other was tried at the face.", "The band edges are the crystal's own, and leave out the face's states in the gap.", "The moments are sizes, for each element's outermost atoms, however deep those lie. Each is within a sphere whose radius is about 0.4 of its atom's shortest bond, so a change in that bond at the face changes the value by that alone.", "The cut breaks 6.0 V–O (2.02 Å) bonds per nm², for the two new faces together.", "In the slab's middle, the orbitals that have a U started from the crystal's own filling. Near its faces they went on from a thinner slab's, which had started from that too. The free atoms were slightly shaken. The outer ions' other fillings weren't searched, and one may lie lower.", "The slab is bare and stoichiometric. A learned potential (PET-OMat) chose its cut and starting positions, from which r²SCAN+U relaxed it, with its middle held. A reconstruction may have been missed.", "The remaining notes are on the crystal's structure and ground state.", "r²SCAN+U can choose the wrong magnetic order, or give one to a crystal that really has none.", "A U can give moments to a compound with one d electron that really has none, as it does the metal SrVO₃, and VO₂, whose ions really pair."], "caution": "Some of these results are doubtful; see the notes after them.", "structure": {"cell": {"a": 22.075, "b": 3.654, "c": 18.294, "beta": 95.71}, "sites": [["V", "4e", 0, 0.1915, 0.25], ["V", "8f", 0.0315, 0.2514, 0.4445], ["V", "8f", 0.1614, 0.2544, 0.2542], ["V", "8f", 0.1702, 0.2454, 0.6241], ["V", "8f", 0.195, 0.186, 0.4404], ["O", "4e", 0, 0.7455, 0.25], ["O", "8f", 0.0026, 0.2481, 0.1405], ["O", "8f", 0.0238, 0.2501, 0.9744], ["O", "8f", 0.0891, 0.251, 0.2668], ["O", "8f", 0.1019, 0.2442, 0.5906], ["O", "8f", 0.1058, 0.2461, 0.4362], ["O", "8f", 0.1722, 0.2467, 0.7311], ["O", "8f", 0.183, 0.2536, 0.1529], ["O", "8f", 0.1929, 0.2603, 0.9396], ["O", "8f", 0.204, 0.2517, 0.3349], ["O", "8f", 0.2137, 0.2528, 0.5483]], "relaxed_in": "r²SCAN+U (U = 1 eV on V)", "starting_structure": "a calculated one from the Materials Project", "slab": {"atoms": 120, "thickness_A": 22.0, "surface_cell": {"a": 3.65, "b": 18.29, "gamma": 90.0}}}, "values": {"surface_energy_J_per_m2": 0.45, "ionisation_energy_eV": 6.57, "electron_affinity_eV": 5.73, "ionisation_energy_hse06_eV": 7.59, "electron_affinity_hse06_eV": 5.39, "gap_at_face_eV": 0.52, "filled_surface_states_above_valence_top_eV": 0.32, "tensile_surface_stress_averaged_over_directions_N_per_m": 2.2, "outer_atoms_move_out_from_slab_middle_A": {"O": -0.14}, "moment_within_spheres_of_topmost_atoms_μB": {"V": 0.7}, "their_moment_within_spheres_in_the_crystal_μB": {"V": 0.71}}, "ground_state": {"method": "r²SCAN+U", "program": "dft", "energy_above_hull_meV_per_atom": 1, "magnetic_order": "ferromagnetic", "kind_of_order_is_decided_in_this_method": false}, "notes_on_the_results": {"notes": ["In HSE06 the crystal and the slab may have their open shells in different states, so its band edges are less sure.", "The remaining notes are on the crystal's structure and ground state.", "The magnetic order is undecided, since the lowest states are too close to rank with confidence.", "The gap depends on the order: in r²SCAN+U and on the same k-points, another state, with opposed spins and no net moment, has a gap that is 0.07 eV wider."]}, "run_times": {"this_property": ["The learned potential PET-OMat, first guess at the structure, which DFT may not use (60 atoms): 16 s on 4 vCPUs (Intel Xeon).", "The learned potential PET-OMat, screening and relaxations of candidate slabs, 5 runs: from 11 s (at most 96 atoms) to 35 min (at most 200 atoms, 12 faces) on 16 vCPUs (AMD EPYC), summing to 53 min.", "r²SCAN+U relaxation in a fixed cell, 9 runs (spin-polarised): from 3.0 min (60 atoms, 14 k-points, cell with vacuum, 7 steps) to 25 min (120 atoms, 7 k-points, cell with vacuum, 21 steps) on 16 vCPUs (AMD EPYC), summing to 95 min.", "r²SCAN+U relaxation in a fixed cell (120 atoms, 20 k-points, spin-polarised, cell with vacuum, 6 steps): 11 min on 32 vCPUs (AMD EPYC).", "r²SCAN+U single point, 12 runs (spin-polarised): from 33 s (60 atoms, 5 k-points, cell with vacuum) to 7.9 min (120 atoms, 24 k-points, cell with vacuum) on 16 vCPUs (AMD EPYC), summing to 37 min.", "r²SCAN+U single point, 3 runs (spin-polarised, cell with vacuum): from 5.9 min (120 atoms, 30 k-points) to 50 min (180 atoms, 30 k-points) on 32 vCPUs, summing to 65 min.", "r²SCAN+U single point with band energies, 4 runs (spin-polarised): from 22 s (60 atoms, 12 k-points, bands at 1 k-point) to 12 min (120 atoms, 24 k-points, bands at 26 k-points, cell with vacuum) on 16 vCPUs (AMD EPYC), summing to 20 min.", "HSE06 single point with band energies (60 atoms, 12 k-points, bands at 1 k-point, spin-polarised): 2.1 min on 32 vCPUs (AMD EPYC).", "HSE06 single point (60 atoms, 5 k-points, spin-polarised, cell with vacuum): 57 min on 16 vCPUs (AMD EPYC).", "r²SCAN+U single point, 2 runs (120 atoms, spin-polarised, cell with vacuum): 1.8 h (24 k-points) and 10 h (75 k-points) on 32 vCPUs.", "HSE06 single point, unfinished (60 atoms, 10 k-points, spin-polarised, cell with vacuum): 20 h on 16 vCPUs (AMD EPYC).", "Together these used 820 vCPU-hours.", "These runs were for 5 cuts of its faces together."]}}